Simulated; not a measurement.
{"formula": "AlNSeBr3", "space_group": "P2_1/c", "property": "effective masses", "method": {"name": "r²SCAN+rVV10 without spin–orbit coupling or phonons, as the bare bands' conductivity masses, averaged over each edge's carriers at 300 K", "program": "The DFT code and BoltzTraP2 26.3.1"}, "notes": ["A carrier's mass is the harmonic mean over directions.", "The distance to the next band is the least at one k-point, among the states within 0.1 eV of the edge.", "Coordinates of k are in the reciprocal axes of the conventional cell.", "The remaining notes are on the crystal's structure and ground state.", "In a crystal of molecules, the gap in r²SCAN+rVV10 was typically 35 to 45% narrower than by G₀W₀ in our tests."], "values": {"electron_mass_mₑ": 8.5, "electron_masses_by_direction_mₑ": {"at 8° from the normal to the bc plane": 5.3, "at 8° from c": 8.9, "along b": 19}, "electron_density_of_states_mass_mₑ": 11, "effective_density_of_conduction_states_at_300_K_per_cm3": 9.1e+20, "conduction_bottom_at": "zone-boundary point k = (0.5, 0.5, −0.5)", "distance_to_the_next_conduction_band_eV": 0.0, "hole_mass_mₑ": 5.6, "hole_masses_by_direction_mₑ": {"at 13° from the normal to the ab plane": 3.3, "along b": 6.9, "at 13° from a": 11}, "hole_density_of_states_mass_mₑ": 11, "effective_density_of_valence_states_at_300_K_per_cm3": 9.5e+20, "valence_top_at": "near k = (0.13, 0, −0.33)", "distance_to_the_next_valence_band_eV": 0.0}, "structure": {"cell": {"a": 7.612, "b": 9.82, "c": 9.891, "beta": 116.22}, "sites": [["Al", "4e", 0.2297, 0.1291, 0.3437], ["N", "4e", 0.1051, 0.0466, 0.4519], ["Se", "4e", 0.1591, 0.5351, 0.13], ["Br", "4e", 0.0568, 0.6718, 0.3716], ["Br", "4e", 0.384, 0.1751, 0.9547], ["Br", "4e", 0.4075, 0.5332, 0.7894]], "relaxed_in": "r²SCAN+rVV10", "starting_structure": "a calculated one from the Materials Project"}, "ground_state": {"method": "r²SCAN+rVV10", "program": "dft", "energy_above_hull_meV_per_atom": 184, "magnetic_order": "none"}, "notes_on_the_results": {"notes": ["Two bands meet at the conduction bottom, to within 5 meV."], "on_the_method": {"known_error": "We have no test on crystals of molecules or on bands as narrow as its electrons' and holes', whose masses depend strongly on the functional, and whose real carriers often hop as small polarons."}}, "run_times": {"this_property": ["r²SCAN+rVV10 single point with band energies, 7 runs (24 atoms, 20 k-points): from 7 s (bands at 2 k-points) to 60 s (bands at 320 k-points) on 16 vCPUs, summing to 3.9 min.", "BoltzTraP2, band interpolation and Boltzmann transport (24 atoms, 10 bands, 582 irreducible k-points): 14 s on 4 vCPUs (AMD EPYC).", "Together these used 63 vCPU-minutes."]}}